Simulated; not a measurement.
{"material": "amorphous Si₇₇Al₁₅Na₈ oxide", "family": "silicate glasses and oxynitrides", "design": {"base": "Si", "second": "Al", "second_percent": 15, "third": "Na", "third_percent": 8, "fourth": null, "fourth_percent": 0, "nitrogen": 0}, "nominal_atomic_percent": {"Al": 5.35, "Na": 2.85, "O": 64.35, "Si": 27.45}, "method": "One cell of this glass, which learned potentials quenched from the melt and DFT then relaxed. One cell's values scatter about the glass's. Springs kept the hot anions from pairing. So fast a quench leaves more disorder than a real glass has, and the composition may really crystallise or unmix. VASP then calculated the cells in r²SCAN+rVV10 at one k-point, without spin. A cell counts as relaxed if no force is over 0.15 eV/Å. A learned potential proposes how the ions follow a strain or a field, and directions in which it slides are pinned. That can leave one cell's modulus a fifth too high. The moduli are Voigt's averages, an upper bound. Neighbours are counted within 1.32 times the cation's usual distance to its three nearest anions, and their means are over the cations. The mean bond length averages each kind of bond's median. The formation energy is from the elements' crystals and molecules, whose runs had their own cutoff and k-meshes, with no correction. The electrons' responses are plain r²SCAN's. The spectrum is of independent electrons on a finer mesh, with the empty bands raised by HSE06's shift. Tauc's line is fitted where α is 30,000 to 200,000 per cm, and no gap is given where it ends well below the cells' lowest transitions. The index is at 633 nm, from ε∞ in a finite field, with that spectrum's dispersion.", "check_against_measurements": {"summary": "Against measurements on dense films and bulk glasses of oxides and oxynitrides, this method's mean error, and its root-mean-square error in a change, were: density 1% low and 5% (45 cases); Young's modulus 18% low and 21% (29 cases); index 1% high and 3% (34 cases); dielectric constant κ 3% low and 37% (76 cases); Tauc gap 13% low and 23% (31 cases, and 1 with no value). Over amorphous materials of all sorts, they were 1% high and 2% for 50 bond lengths, and 1% high and 13% for 53 coordination numbers. No formation energy or thermal conductivity was compared.", "properties": {"density": {"bar": "met", "least_change_taken_as_resolved": "12%"}, "Young's modulus": {"bar": "missed, with an error in a change of 21% (23% among films), against a bar of 11% and 64% for predicting no change", "least_change_taken_as_resolved": "26%"}, "refractive index": {"bar": "missed, with an error in a change of 4.1% among films, against a bar of 3.5% and 19% for predicting no change", "least_change_taken_as_resolved": "7%"}, "dielectric constant κ": {"bar": "missed, with an error in a change of 37% (45% among films), against a bar of 15% and 90% for predicting no change", "least_change_taken_as_resolved": "45%"}, "Tauc gap": {"bar": "missed, with an error in a change of 23%, against a bar of 9% and 39% for predicting no change", "least_change_taken_as_resolved": "26%"}, "mean bond length": {"bar": "missed, with an error in a change of 2.7% among films, against a bar of 2% and 22% for predicting no change", "least_change_taken_as_resolved": "4%"}, "mean coordination number": {"bar": "missed, with an error in a change of 13% (15% among films), against a bar of 10% and 69% for predicting no change", "least_change_taken_as_resolved": "17%"}}}, "atoms_in_the_cell": {"Al": 5, "Na": 3, "O": 63, "Si": 27}, "density_g_per_cm3": 2.335, "youngs_modulus_gpa": 71.596, "mean_coordination": 4.229, "mean_bond_length_angstrom": 1.757, "formation_energy_ev_per_atom": -2.973, "bulk_modulus_gpa": 37.203, "shear_modulus_gpa": 30.356, "failures": [], "structure_from_the_learned_potential": {"cubic_cell_side_angstrom": 11.261, "positions_angstrom": {"Al": [[6.193, 7.627, 6.193], [3.889, 8.081, 1.333], [3.412, 3.459, 7.485], [8.419, 0.454, 0.756], [2.629, 11.02, 11.049]], "Na": [[0.859, 1.3, 7.918], [7.451, 5.955, 8.643], [4.671, 9.514, 3.953]], "O": [[0.076, 8.91, 1.626], [9.806, 5.126, 7.622], [4.973, 7.151, 5.033], [5.692, 4.886, 10.167], [8.589, 2.194, 0.515], [7.478, 3.354, 8.989], [3.038, 5.062, 6.931], [9.332, 5.382, 10.131], [2.145, 3.018, 8.674], [1.235, 0.051, 0.849], [4.974, 5.592, 2.767], [1.544, 10.282, 3.283], [4.507, 10.846, 10.945], [5.142, 3.175, 3.661], [3.831, 0.88, 4.08], [3.052, 5.199, 9.836], [6.337, 7.835, 7.965], [2.8, 2.586, 2.359], [7.248, 6.179, 6.271], [9.359, 5.078, 5.148], [0.52, 4.987, 9.326], [10.659, 10.767, 8.866], [3.367, 1.556, 11.254], [8.408, 0.84, 9.407], [4.008, 4.074, 0.668], [4.138, 10.9, 6.267], [1.681, 0.293, 5.584], [5.889, 10.437, 8.212], [9.298, 4.738, 1.369], [6.644, 0.046, 0.444], [10.06, 2.981, 9.136], [7.282, 3.467, 5.869], [5.333, 9.106, 1.503], [2.647, 9.338, 0.919], [9.208, 10.448, 11.099], [6.394, 0.936, 6.361], [5.758, 2.182, 10.526], [10.519, 7.254, 6.308], [4.963, 3.275, 8.221], [10.772, 0.583, 4.128], [8.317, 9.52, 8.713], [8.799, 1.893, 7.156], [1.925, 10.546, 9.521], [0.157, 9.472, 5.331], [9.317, 2.681, 2.958], [1.557, 3.469, 11.239], [3.226, 2.218, 6.299], [5.058, 1.328, 1.843], [3.503, 7.71, 2.964], [8.837, 0.13, 2.393], [0.091, 8.644, 10.282], [4.251, 6.794, 0.24], [7.134, 5.086, 3.901], [0.056, 6.403, 0.505], [0.639, 5.058, 5.85], [6.938, 3.727, 1.815], [6.252, 9.43, 5.797], [8.298, 1.176, 4.735], [1.847, 7.369, 5.97], [0.832, 8.871, 7.795], [2.882, 5.578, 4.388], [6.358, 8.952, 10.337], [9.236, 7.477, 0.48]], "Si": [[10.433, 5.637, 6.197], [9.346, 1.13, 3.515], [8.536, 3.318, 1.661], [5.097, 1.107, 0.237], [9.162, 10.653, 9.519], [0.616, 9.687, 9.157], [5.912, 3.399, 9.47], [1.307, 9.965, 1.716], [8.653, 2.265, 8.718], [10.265, 4.596, 9.061], [4.273, 5.332, 10.898], [10.822, 7.998, 0.405], [4.106, 6.496, 3.834], [7.655, 1.893, 5.999], [2.849, 2.939, 0.782], [5.727, 10.731, 6.62], [9.747, 5.895, 0.373], [4.198, 2.036, 3.025], [7.748, 4.955, 5.361], [1.822, 4.154, 9.757], [6.025, 4.382, 2.99], [0.668, 10.796, 4.552], [3.231, 0.815, 5.601], [2.137, 5.75, 5.819], [6.72, 9.159, 8.766], [0.539, 8.257, 6.336], [5.813, 9.9, 0.228]]}}, "structure_relaxed_by_dft": {"cubic_cell_side_angstrom": 11.19, "positions_angstrom": {"Al": [[6.141, 7.572, 6.171], [3.837, 8.052, 1.343], [3.404, 3.454, 7.433], [8.404, 0.449, 0.732], [2.631, 10.961, 10.947]], "Na": [[0.767, 1.336, 7.84], [7.414, 5.867, 8.558], [4.783, 9.466, 3.882]], "O": [[0.052, 8.909, 1.625], [9.716, 5.089, 7.577], [4.935, 7.098, 5.004], [5.691, 4.869, 10.125], [8.574, 2.183, 0.491], [7.46, 3.348, 8.914], [3.057, 5.07, 6.907], [9.262, 5.348, 10.085], [2.117, 3.0, 8.589], [1.214, 0.102, 0.786], [4.937, 5.583, 2.721], [1.518, 10.318, 3.251], [4.506, 10.75, 10.876], [5.096, 3.155, 3.638], [3.846, 0.816, 4.083], [3.056, 5.155, 9.767], [6.265, 7.739, 7.944], [2.773, 2.515, 2.351], [7.219, 6.152, 6.208], [9.307, 4.989, 5.094], [0.525, 4.994, 9.265], [10.608, 10.7, 8.747], [3.376, 1.542, 11.163], [8.349, 0.816, 9.306], [3.989, 4.045, 0.684], [4.073, 10.852, 6.343], [1.652, 0.325, 5.585], [5.842, 10.342, 8.248], [9.21, 4.738, 1.395], [6.642, 0.027, 0.442], [10.035, 2.952, 9.083], [7.195, 3.444, 5.834], [5.301, 9.051, 1.547], [2.622, 9.321, 0.918], [9.203, 10.379, 11.006], [6.34, 0.936, 6.424], [5.78, 2.163, 10.474], [10.436, 7.192, 6.225], [4.933, 3.244, 8.193], [10.662, 0.63, 4.161], [8.282, 9.411, 8.648], [8.786, 1.901, 7.072], [1.95, 10.475, 9.417], [0.139, 9.424, 5.274], [9.195, 2.673, 2.966], [1.539, 3.439, 11.165], [3.231, 2.265, 6.201], [5.046, 1.278, 1.846], [3.432, 7.683, 2.967], [8.795, 0.109, 2.371], [0.094, 8.604, 10.203], [4.207, 6.777, 0.244], [7.097, 5.038, 3.837], [0.044, 6.397, 0.527], [0.645, 4.986, 5.851], [6.855, 3.688, 1.75], [6.192, 9.376, 5.814], [8.137, 1.125, 4.684], [1.833, 7.316, 5.867], [0.839, 8.773, 7.721], [2.864, 5.491, 4.344], [6.364, 8.83, 10.327], [9.145, 7.47, 0.477]], "Si": [[10.361, 5.574, 6.149], [9.24, 1.121, 3.509], [8.462, 3.303, 1.641], [5.098, 1.083, 0.234], [9.124, 10.569, 9.424], [0.638, 9.62, 9.062], [5.901, 3.38, 9.423], [1.279, 9.971, 1.692], [8.625, 2.249, 8.644], [10.203, 4.577, 9.015], [4.262, 5.307, 10.843], [10.732, 7.992, 0.405], [4.059, 6.456, 3.806], [7.58, 1.876, 5.972], [2.828, 2.905, 0.781], [5.664, 10.664, 6.664], [9.664, 5.889, 0.394], [4.177, 1.984, 3.021], [7.694, 4.912, 5.304], [1.812, 4.131, 9.686], [5.966, 4.354, 2.938], [0.643, 10.772, 4.538], [3.211, 0.819, 5.596], [2.132, 5.698, 5.778], [6.686, 9.049, 8.75], [0.528, 8.195, 6.255], [5.805, 9.811, 0.254]]}}, "run_times": ["melt and quench on the learned potential PET-MAD-S 1.6 (with VASP's single points, to correct its pressure), 6 runs (98 to 99 atoms): 2,858 to 3,470 s each on 4 vCPUs (Intel Xeon).", "r²SCAN+rVV10 relaxation in VASP, 6 runs (98 to 99 atoms): 628 to 3,158 s each on 16 vCPUs (AMD EPYC).", "r²SCAN response to a field in VASP, 4 runs (98 to 99 atoms): 751 to 1,991 s each on 16 vCPUs (AMD EPYC, Intel Xeon).", "r²SCAN response to a field in VASP (again, by damped steps, as the Born charges had missed their sum rule), 3 runs (98 to 99 atoms): 2,230 to 2,301 s each on 16 vCPUs (AMD EPYC).", "r²SCAN+rVV10 force constants in VASP, 4 runs (98 to 99 atoms): 852 to 1,800 s each on 16 vCPUs (AMD EPYC, Intel Xeon).", "r²SCAN+rVV10 elastic constants in VASP, 6 runs (98 to 99 atoms): 1,684 to 2,516 s each on 16 vCPUs (AMD EPYC, Intel Xeon).", "HSE06 levels in VASP, 4 runs (98 to 99 atoms): 118 to 185 s each on 16 vCPUs (AMD EPYC).", "r²SCAN optical spectrum in VASP, 4 runs (98 to 99 atoms): 801 to 1,360 s each on 16 vCPUs (AMD EPYC, Intel Xeon)."]}